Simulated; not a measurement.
{"compound": "In(C9H19N2)2Cl", "formula": "C18H38ClInN4", "g_per_mol": 460.8, "ligands_with_charges_guessed_from_their_bond_lengths": {"C9H19N2": "CCC(=NC(C)C)[N-]C(C)C, bound by 2 N in the start", "Cl": "[Cl-], bound by 1 Cl in the start"}, "crystal": "This packing is hypothetical. The start is the measured structure of Al(C9H19N2)2Cl (at 120 K, Brazeau et al., 2007, doi:10.1039/b706044k; COD 7005846), with its Al replaced by In. A real crystal of the compound, if there is one, may pack or join in another way, which would probably make it less volatile. As it's used here, it's in C2/c and is made of molecules, with 2 C18H38ClInN4 in a primitive cell.", "method": "Plane-wave PAW DFT in VASP 6.6.1, at 520 eV, without spin–orbit coupling. rev-vdW-DF2 relaxed the crystal, with its cell and in its starting symmetry unless a mode at Γ proved clearly unstable, and the free molecule. r²SCAN-D4, r²SCAN+rVV10 and, in all but the dearest crystals, PBE0-D4 are single points on those structures. The compound is taken to stay this crystal and to evaporate whole: melting, other crystal forms, the loss of a ligand and decomposition weren't calculated, so a value doesn't show that it can be sublimed. Each molecule is in a cube that keeps it over 9 Å from its images, with a dipole correction. The crystal's k-mesh is 2×2×1 for its energies, in a primitive cell of 8.2×10.2×15.2 Å, and repeats over at least 10.5 Å for its relaxation. PBE0's exact exchange is cut off at 7 Å in both phases. No larger or smaller molecule was tried in the vapour. Its vibrations weren't calculated, so it has no vapour pressure, and the crystal's stability is untested.", "known_errors": ["In a check against measurements, rev-vdW-DF2 met our marks for enthalpies and temperatures, but missed our mark for changes between like compounds. They're mostly halides, carbonyls, cyclopentadienyls and β-diketonates, with no amide or alkoxide. Some vibrations, single points and gases' shapes were redone after its first scores.", "On 69 measured crystals the enthalpy's mean error was 13% in rev-vdW-DF2, 13% in r²SCAN-D4, 19% in r²SCAN+rVV10 and 11% in PBE0-D4, with biases of +8%, +3%, +17% and +3%. Part of that is the measurements', as two of one compound differ by 13% on average, in the 39 that have several. In rev-vdW-DF2 the change between 92 like pairs was off by 14 kJ/mol (81% of its mean size), with the right sign in 40 of the 53 changes of 10 kJ/mol or more.", "On 29, the kelvins at which a measured pressure is reached were off by 8%, 12%, 8% and 12%, in that order of methods, and the pressures by a mean 1.0, 1.6, 1.0 and 1.7 powers of ten. For the 16 metal-organics, hypothetical packings included, log10 of the calculated pressure over the measured one averaged +1.2, +1.9, +0.1 and +2.4, and 9 M(acac)3's entropies of sublimation were 12 to 20% too high, which r²SCAN+rVV10's high enthalpies offset.", "Hypothetical packings were off by 24% in 25 enthalpies and 15% in 6 temperatures, in rev-vdW-DF2. The worst temperature, ZrBr4's, was off by -44%.", "A second DFT program, our DFT code, repeated 44 early crystals' static energies on the same structures. It differed by a mean 1.5% in r²SCAN+rVV10, but was always lower in rev-vdW-DF2: by 4 to 7% for compounds with carbon, and by up to 18% for halides.", "In small crystals, 680 eV (six tested) or finer grids (five) moved the static energies by 0.6% at most. Another 3 Å on the least vacuum and the mesh's least repeat (eleven) moved them by up to 0.3%, or 2% in SbI3. A larger cell for the vibrations moved six crystals' entropies by up to 1.6%, and their lowest optical modes by up to 7%, but in 39 whose first cell had forces of over 0.04 eV/Å it moved the entropy by up to 6%, and in 17 of those a low mode by 10 to 58%. ", "For a random 30 early molecules of over 35 atoms, a longer search of the gas's shapes, from another seed, gained at most 0.6 kJ/mol (0.3% of the static energy). "], "spin": {"net_unpaired_electrons": "0", "about": "No other spin of the crystal's own molecule was calculated."}, "sublimation": [{"change": "In(C9H19N2)2Cl, crystal → In(C9H19N2)2Cl, gas", "static_energy_kJ_per_mol": {"rev-vdW-DF2": 130.9, "r²SCAN-D4": 116.8, "r²SCAN+rVV10": 136.3, "PBE0-D4": 111.6, "range": "24.7 kJ/mol, 20% of their mean size"}, "enthalpy_at_298_K_kJ_per_mol_guessed_as_2RT_less": {"rev-vdW-DF2": 126.0, "r²SCAN-D4": 111.9, "r²SCAN+rVV10": 131.3, "PBE0-D4": 106.7, "range": "24.6 kJ/mol, 21% of their mean size"}}], "parts_of_the_first_static_energy_kJ_per_mol": {"parting_the_rigid_molecules_in_rev-vdW-DF2": 136.7, "their_relaxing_in_the_gas_in_rev-vdW-DF2": -5.7, "the_D4_term_of_r²SCAN-D4": 78.6, "the_D4_term_of_PBE0-D4": 125.2}, "in_rev-vdW-DF2": {"mean_bonds_Å": {"relaxed_crystal": {"In–Cl": 2.428, "In–N": 2.227}, "gas": {"In–Cl": 2.404, "In–N": 2.239}}, "crystal": {"density_g_per_cm3": 1.342, "short_contacts_between_molecules_Å": {"Cl···H": 2.68, "C···H": 2.71, "H···H": 2.25, "In···C": 4.33}, "space_group": "C2/c", "hall_symbol": "-C 2yc", "cell_Å_and_degrees": [18.715, 8.199, 15.227, 90.0, 102.471, 90.0], "fractional_sites": "In 0.0000 0.5301 0.2500; Cl 0.0000 0.2340 0.2500; N 0.8848 0.5750 0.1732; N 0.9808 0.6792 0.1267; C 0.8377 0.9203 0.0690; C 0.7979 0.3561 0.1114; C 0.7968 0.4859 0.2601; C 0.5561 0.1931 0.0133; C 0.5779 0.3837 0.1471; C 0.8575 0.7525 0.0361; C 0.8106 0.5149 0.1659; C 0.5208 0.2887 0.0790; C 0.9080 0.6645 0.1117; H 0.8058 0.9930 0.0135; H 0.8873 0.9897 0.0995; H 0.8051 0.9070 0.1208; H 0.8067 0.3739 0.0428; H 0.7418 0.3104 0.1064; H 0.8369 0.2627 0.1447; H 0.8027 0.5990 0.3000; H 0.8361 0.3951 0.2961; H 0.7410 0.4386 0.2555; H 0.5944 0.1013 0.0502; H 0.5149 0.1286 0.9628; H 0.5867 0.2750 0.9775; H 0.6159 0.2984 0.1896; H 0.5519 0.4591 0.1911; H 0.6098 0.4649 0.1122; H 0.8078 0.6791 0.0120; H 0.8842 0.7661 0.9787; H 0.7707 0.6080 0.1325; H 0.9824 0.8785 0.0399"}, "gas": {"In(C9H19N2)2Cl": {"search": "The learned potential OrbMol-v2 relaxed 40 shaken starts, with any groups turned, and no other isomer tried. DFT relaxed the shape that it has in the crystal's start, and the potential's lowest. They ended within 0.3 kJ/mol.", "ligand_atoms_at_bonding_distance": "In has 1 Cl and 4 N", "dipole_D": 5.48, "structure_Å": "In 0.024 -0.425 -0.423; Cl 0.120 -2.129 -2.116; N 1.747 0.896 -1.022; N 1.659 0.002 1.026; N -1.735 -1.115 0.804; N -1.711 0.931 -0.099; C 3.308 2.923 1.016; C -3.520 0.840 2.725; C 3.277 0.236 -2.838; C 1.364 1.833 -3.229; C 2.342 -1.549 2.790; C 0.667 0.299 3.240; C -3.121 -3.017 0.073; C -1.282 -3.293 1.778; C -2.404 2.646 -1.700; C -0.864 3.198 0.236; C 3.610 1.496 0.532; C -3.713 0.333 1.287; C 2.418 1.354 -2.231; C 1.917 -0.116 2.453; C -2.361 -2.359 1.233; C -2.042 2.340 -0.242; C 2.337 0.769 0.169; C -2.382 0.039 0.635; H 4.238 3.455 1.269; H 2.666 2.911 1.909; H 2.784 3.497 0.237; H -4.491 1.043 3.201; H -2.929 1.769 2.742; H -2.986 0.095 3.333; H 4.043 -0.106 -2.124; H 3.787 0.581 -3.752; H 2.641 -0.627 -3.090; H 0.780 2.669 -2.814; H 0.672 1.010 -3.472; H 1.836 2.171 -4.164; H 1.556 -2.258 2.488; H 3.263 -1.818 2.250; H 2.520 -1.666 3.870; H -0.188 -0.332 2.950; H 0.403 1.347 3.024; H 0.831 0.196 4.324; H -3.905 -2.350 -0.317; H -3.597 -3.957 0.396; H -2.424 -3.237 -0.751; H -0.771 -2.842 2.642; H -0.532 -3.500 0.997; H -1.719 -4.251 2.096; H -3.276 2.054 -2.015; H -1.563 2.386 -2.361; H -2.636 3.714 -1.835; H -0.648 3.003 1.299; H -1.083 4.271 0.116; H 0.041 2.954 -0.344; H 4.269 1.533 -0.348; H 4.152 0.936 1.308; H -4.323 -0.582 1.293; H -4.265 1.075 0.691; H 3.072 2.218 -1.992; H 2.740 0.565 2.742; H -3.076 -2.153 2.056; H -2.918 2.585 0.389"}}}, "run_times": ["r²SCAN single point on a molecule, to choose its spin, in VASP (62 atoms): 83 s on 16 vCPUs (AMD EPYC).", "rev-vdW-DF2 relaxation of a crystal and its cell in VASP (124 atoms): 1,764 s on 16 vCPUs (AMD EPYC).", "single points on a crystal, up to r²SCAN+rVV10, in VASP (124 atoms): 1,768 s on 16 vCPUs (Intel Xeon).", "single points on a crystal, up to PBE0, in VASP (124 atoms): 9,752 s on 16 vCPUs (AMD EPYC).", "rev-vdW-DF2 single point on a molecule in its crystal's shape, in VASP (62 atoms): 205 s on 16 vCPUs (AMD EPYC).", "a search of a molecule's shapes, with the learned potential OrbMol-v2 (62 atoms): 157 s on 8 vCPUs (Intel Xeon).", "rev-vdW-DF2 relaxation of a molecule in VASP, 2 runs (62 atoms): 913 to 1,308 s each on 16 vCPUs (AMD EPYC, Intel Xeon).", "single points on a molecule, up to r²SCAN+rVV10, in VASP (62 atoms): 709 s on 16 vCPUs (AMD EPYC).", "single points on a molecule, up to PBE0, in VASP (62 atoms): 1,455 s on 16 vCPUs (AMD EPYC)."]}